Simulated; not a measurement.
{"formula": "V6AuAl", "space_group": "Pm-3", "property": "Mössbauer parameters", "of": {"nucleus": "197Au"}, "method": {"name": "r²SCAN", "program": "dft", "known_error": "Those of linear gold(I) were 11 to 38% too small, and those of square-planar gold(III) up to 1.9 mm/s off, most of all where the measured one is near zero. These runs use the DFT code's usual PAW data, as the ground state did."}, "notes": ["The hyperfine field rests on the calculated magnetic order, leaves out its orbital and dipolar parts, which can be as large, and isn't given as a value. It has hardly been tested at this nucleus, and may be several times off.", "Spin–orbit coupling is left out, which can move the gradients at and beside Au. In our tests it moved some heavy elements' by next to nothing, and Bi's in Bi₂Se₃ by over half.", "The gradients are those of the magnetic state, whose order, uneven filling of the orbitals or slight distortion can give a site a gradient or an asymmetry that the structure's symmetry forbids.", "The line was fitted to shifts from −1.47 to +2.45 mm/s, so one outside that range may be further off.", "The remaining notes are on the crystal's structure and ground state.", "r²SCAN can give a metal moments that are too large, or that the real one lacks, and can choose the wrong order."], "caution": "The crystal's structure or ground state is in some doubt; see the notes after the results.", "structure": {"cell": {"a": 4.85}, "sites": [["V", "6f", 0.2521, 0, 0.5], ["Au", "1a", 0, 0, 0], ["Al", "1b", 0.5, 0.5, 0.5]], "relaxed_in": "r²SCAN", "starting_structure": "a calculated one from the Open Quantum Materials Database"}, "values": {"sites": {"Au": {"isomer_shift_mm_per_s": null, "quadrupole_splitting_mm_per_s": 0.35, "Vzz_1e21_V_per_m2": 3.3, "asymmetry": 0, "Vzz_axis": "along ⟨111⟩", "contact_hyperfine_field_T": null}}}, "ground_state": {"method": "r²SCAN", "program": "dft", "energy_above_hull_meV_per_atom": 39, "magnetic_order": "antiferromagnetic"}, "notes_on_the_results": {"notes": ["The parameters are for atoms at rest. Velocities are for the γ ray of 77.3 keV. The splitting has the sign of eQVzz, for the ground level's tabulated quadrupole moment Q of +547 mb (Stone, IAEA, INDC(NDS)-0833, 2021).", "At Au the isomer shift comes out as +6.29 mm/s.", "At Au the calculation gives a contact hyperfine field of zero.", "By Löwdin's projections in the DFT code, Au's d orbitals hold 9.41 electrons, and dxy + dx²−y² − (dxz + dyz)/2 − dz² is +0.01, with z along the axis of Vzz. These counts move charge from anions to cations, so they compare only between sites with like neighbours, and to about 0.03 electron. A positive imbalance makes Vzz more positive, but uneven p orbitals, which aren't counted, often outweigh it.", "The isomer shift is against a source in Pt, from the density at the nucleus by a straight line that is fitted to the measured shifts of 12 sites. It misses those by nearly a fifth of their range, so the shift isn't given as a value.", "The structure's symmetry would allow no gradient at Au, but the magnetic order, or a distortion too slight to be shown, breaks that symmetry.", "The remaining notes are on the crystal's structure and ground state.", "In its magnetic order, a distortion strains the crystal by up to 1.0% and shifts atoms by up to 0.03 Å, which is averaged out in the structure that is given."]}, "run_times": {"this_property": ["r²SCAN single point with electric field gradients (8 atoms, 3,456 k-points, spin-polarised): 2.2 min on 16 vCPUs (Intel Xeon).", "r²SCAN single point with electric field gradients on a coarser k-mesh as a check (8 atoms, 2,000 k-points, spin-polarised): 2.7 min on 16 vCPUs (Intel Xeon).", "r²SCAN single point (8 atoms, 864 k-points, spin-polarised): 56 s on 16 vCPUs (AMD EPYC).", "Together these used 94 vCPU-minutes."]}}